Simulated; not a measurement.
{"formula": "K3Ba2OsO6", "space_group": "C2/m", "property": "refractive index and optical absorption", "method": {"name": "r²SCAN by independent particles, moved to HSE06's gap, without excitons, local fields, phonons or spin–orbit coupling", "program": "dft", "known_error": "We have no test on magnets, and in our tests on 54 other crystals with direct gaps over 1.2 eV, it missed the refractive index measured below the gap by 3% on average."}, "notes": ["In a magnet one shift for all transitions is crude, and those within an ion's own shell, which colour many such crystals, are missing. If p, d or f levels of Os form a band edge, spin–orbit coupling mixes them, which can brighten a weak or forbidden transition, though not one that parity forbids.", "Spin–orbit coupling, which is left out, may change the gap and this spectrum.", "The onsets share the error of HSE06's gap. In our one test on a magnet of a 4d or 5d metal HSE06's gap was about 2 eV wider than the measured one, and in 44 magnetic insulators of 3d metals it missed by 0.7 eV on average.", "The remaining notes are on the crystal's structure and ground state.", "With spin–orbit coupling a gap in r²SCAN is usually too narrow, so it needn't be nearer the real one than the gap without.", "The magnetic orders were compared without spin–orbit coupling, which is strong on Os, and can change which is lowest.", "r²SCAN can choose the wrong magnetic order, or give one to a crystal that really has none."], "caution": "The crystal's structure or ground state is in some doubt; see the notes after the results.", "values": {"refractive_index_at_long_wavelengths": 1.95, "electronic_permittivity": 3.79, "refractive_index_at_589_nm": 2.02, "refractive_index_at_589_nm_by_polarisation": {"at 5° from c": 1.98, "nearly perpendicular to the bc plane": 2.04, "along b": 2.05}, "birefringence_at_long_wavelengths": 0.061, "birefringence_at_589_nm": 0.067, "abbe_number": 13, "onset_of_direct_absorption_at_1_per_μm_eV": 2.91, "onset_above_band_gap_eV": 0.16, "onset_of_direct_absorption_at_10_per_μm_eV": 2.98, "direct_absorption_at_589_nm_per_μm": 0, "efficiency_of_an_ideal_solar_cell_0.5_μm_thick_by_direct_absorption_percent": 3.4}, "structure": {"cell": {"a": 6.334, "b": 11.05, "c": 6.442, "beta": 109.21}, "sites": [["K", "2a", 0, 0, 0], ["K", "4g", 0, 0.3465, 0], ["Ba", "4h", 0, 0.1679, 0.5], ["Os", "2d", 0, 0.5, 0.5], ["O", "4i", 0.2988, 0, 0.6863], ["O", "8j", 0.1935, 0.3704, 0.6926]], "relaxed_in": "r²SCAN", "starting_structure": "a calculated one from the Alexandria database"}, "ground_state": {"method": "r²SCAN", "program": "dft", "energy_above_hull_meV_per_atom": 35, "magnetic_order": "antiferromagnetic"}, "notes_on_the_results": {"notes": ["Every transition is moved up by 1.18 eV, which makes the least direct gap 2.76 eV, as in HSE06. That is also its band gap, to within 0.02 eV.", "The transition across r²SCAN's least direct gap is forbidden or nearly so: its Kane energy 2|p|²/m is under 0.01 eV. The first transition at that point whose mean Kane energy is 1 eV or more lies 1.97 eV higher.", "The polarisations' onsets lie close together: their spread, from where one reaches 1 per μm to where all do, is 0.03 eV.", "Up to 10 eV, the mean ε₂, smoothed by 0.1 eV, has 5 peaks, of which the lowest in energy and the most prominent are 1.4 at 3.0 eV, 4.1 at 5.0 eV, 3.4 at 7.7 eV and 4.8 at 8.8 eV.", "Sunlight (AM1.5G) offers 3.5 mA/cm² above the band gap of 2.75 eV, of which a film 500 nm thick on a mirror, with no reflection at its front, absorbs 1.5. With only the radiative loss of a perfect absorber with that gap, a film's efficiency would be 3.4%.", "The remaining notes are on the crystal's structure and ground state.", "Without a U, the gap in r²SCAN of a compound with moments on an open d shell can be several times too narrow."]}, "run_times": {"this_property": ["HSE06 single point with band energies (24 atoms, 24 k-points, bands at 6 k-points, spin-polarised): 78 s on 16 vCPUs (Intel Xeon).", "r²SCAN single point with independent-particle optics (24 atoms, 96 k-points, 48-point k-mesh for the optics, 214 bands, k·p interpolation between the k-points, spin-polarised): 90 s on 16 vCPUs (Intel Xeon).", "r²SCAN single point with independent-particle optics (24 atoms, 96 k-points, 1 k-point for the optics, 67 empty bands, spin-polarised): 17 s on 16 vCPUs (AMD EPYC).", "Together these used 49 vCPU-minutes."]}}